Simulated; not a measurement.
{"formula": "MnFe2Rh", "space_group": "I-4m2", "property": "optical response and colour of a metal", "method": {"name": "r²SCAN", "program": "dft", "known_error": "In our tests on 21 metals, its reflectance near 633 nm missed the measured one by 4 percentage points in the median, but by 19 to 28 in copper, TiN and AuAl₂, and in an earlier test by 38 in VN."}, "notes": ["The spectrum is that of independent particles, without local fields or spin–orbit coupling. The free electrons' damping isn't calculated, but taken as 0.1 eV. The transitions between bands are smeared by 0.1 eV, and their lifetimes, which would smooth peaks and dips, are left out.", "A reflectance is a flat surface's at normal incidence, and the colour is that of its mirror reflection in daylight. They and ε are means over polarisations. The film is free-standing and has that mean ε, and the sunlight is AM1.5G. The sphere is far smaller than the wavelength, and a value for a range is a mean over photon energy. The dip is the lowest clear local minimum from 390 to 750 nm, and its place is only rough.", "These are the figures of the magnetic order that is given, and can change much with that order. The plasma energy and colour can be far off if the moments are false.", "The lowest plasmon is taken as the first energy at which ε₁ rises through zero with an ε₂ under 2, or under 5 if that zero is sharp. The strongest peak of energy loss can lie far higher. Over 8 eV ε₁ often grazes zero, so the plasmon can be many eV wide, and another zero could have counted. Its energy hasn't been tested against measurement.", "The remaining notes are on the crystal's structure and ground state.", "r²SCAN puts the magnetic metals Cr, Fe and Co too low in energy beside many of their compounds, so one that has been made can seem unstable, most of all where that element is among its competing phases.", "r²SCAN can give a metal moments that are too large, or that the real one lacks, and can choose the wrong order."], "values": {"unscreened_plasma_energy_of_free_electrons_eV": 3.96, "least_unscreened_plasma_energy_over_polarisations_eV": 3.56, "polarisation_of_plasmon_and_onset": "along c", "lowest_plasmon_eV": 11.14, "interband_onset_eV": null, "reflectance_percent": {"450 nm": 60, "550 nm": 57, "633 nm": 60, "650 nm": 61}, "permittivity_at_633_nm": {"ε1": -0.62, "ε2": 30}, "dip_in_reflectance": {"wavelength_nm": 400, "reflectance_percent": 56}, "interband_ε2": {"0.5 eV": 48, "0.75 eV": 46, "1 eV": 38, "1.25 eV": 44, "1.5 eV": 36, "2 eV": 29, "3 eV": 19, "5 eV": 7.1}, "plasmonic_quality_−ε1/ε2_at_633_nm": 0.02, "colour_CIELAB": {"L*": 81, "a*": 2, "b*": -2, "C*": 3}, "sunlight_absorbed_by_an_opaque_piece_percent": 38, "daylight_through_a_10_nm_film_percent": 16, "width_of_hyperbolic_range_eV": 0.0, "absorption_of_a_small_sphere_in_water_um2_per_um3": {"400 to 700 nm": 11, "700 to 1350 nm": 3.4}, "mean_interband_ε2_from_800_to_2500_nm": 42}, "structure": {"cell": {"a": 3.78, "c": 7.237}, "sites": [["Mn", "2a", 0, 0, 0], ["Fe", "2b", 0, 0, 0.5], ["Fe", "2c", 0, 0.5, 0.25], ["Rh", "2d", 0, 0.5, 0.75]], "relaxed_in": "r²SCAN", "starting_structure": "a calculated one from the Alexandria database"}, "ground_state": {"method": "r²SCAN", "program": "dft", "energy_above_hull_meV_per_atom": 157, "magnetic_order": "ferrimagnetic"}, "notes_on_the_results": {"notes": ["The free electrons' plasma energy is 3.96 eV (3.6 across c and 4.7 along c). The plasmon is given for light polarised along c, where the crystal conducts best. That polarisation's ε₁ first rises through zero at 2.05 eV, but with an ε₂ of 19 that is too damped to count as a plasmon. The lowest zero that is sharp, or has little loss, is the plasmon at 11.14 eV.", "For light polarised along c, the ε₂ of the transitions between bands is already over 1 at 0.3 eV, the lowest energy that is looked at, so no onset is given. A clear window, in which it stays under 1 just above the plasmon, is looked for only where the plasmon lies under 5 eV.", "At 633 nm, by axis, ε is 0.48 + 36i across c and −2.8 + 20i along c. Depending on the polarisation, it reflects 62% across c and 56% along c, a contrast of 6 points.", "The absorption of a small sphere of it in water has no strong, clear peak between 0.5 and 5 eV, but rises to 74 μm² per μm³ by 5 eV. The sphere's plasmon needs ε₁ near −3.5 and a small ε₂.", "From 0.67 eV to 1.97 eV, ε₁ is negative for one polarisation and positive for another, and that is the widest of several such stretches. But to count as hyperbolic it has to be larger in size than ε₂ in both, and no such range is 0.05 eV wide. Within that stretch it comes nearest at 1.31 eV, where ε is 15 + 42i across c and −16 + 44i along c."]}, "run_times": {"this_property": ["r²SCAN single point with independent-particle optics (4 atoms, 3,888 k-points, 972-point k-mesh for the optics, 72 bands, k·p interpolation between the k-points, spin-polarised): 3.2 min on 4 vCPUs (Intel Xeon)."]}}